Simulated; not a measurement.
{"formula": "La2CoHfO6", "space_group": "P2_1/c", "property": "phonon spectrum", "method": {"name": "harmonic phonons by finite displacements in r²SCAN+U", "program": "The DFT code for the forces and phonopy 4.13 for the interpolation, with our own scripts for the force constants and sums", "known_error": "In our tests of r²SCAN on magnetic insulators, mostly with a U, the highest optical frequency at Γ, without any longitudinal shift, was typically 1% from the measured one and at worst 35% (17 crystals), and the entropy, which lacks the spins' part, up to 22% too low (4)."}, "notes": ["The force constants are from frozen waves at 8 distinct wavevectors, on a superlattice that is at least 11 Å across.", "The LO–TO splitting is from Born charges and ε∞ found by perturbation theory with PBEsol+U, on the crystal as relaxed in PBEsol+U, with a U of 3.32 eV on Co, so the longitudinal modes and the highest frequency are less sure than the rest.", "The sums over the modes are given whether or not the crystal survives to each temperature, and leave out anharmonicity, thermal expansion and the spins' part.", "An instability between the calculated wavevectors could be missed, as could a weak one to a uniform strain.", "The Debye temperature is that of a Debye spectrum with the same mean frequency, and can lie far from the usual one, which rests on the sound waves.", "The dispersion's lines are in the reciprocal axes of the conventional cell, and run from Γ up to the wave that doubles the primitive cell. A point with * is interpolated, which is least sure for the lowest branches, and can make a real mode imaginary. At ζ = 0 the longitudinal modes have their shift for that direction.", "Wavevectors q are in the reciprocal axes of the conventional cell.", "The values leave out spin–orbit coupling.", "The remaining notes are on the crystal's structure and ground state.", "In our tests on oxides, the gap in r²SCAN with a U missed measured ones by 0.5 eV on average, and was about as often too wide as too narrow.", "r²SCAN+U can choose the wrong magnetic order, or give one to a crystal that really has none."], "values": {"has_imaginary_modes": false, "highest_frequency_cm-1": 692, "optical_frequencies_at_gamma_cm-1": [76, 92, 95, 100, 106, 123, 125, 131, 133, 136, 143, 146, 146, 153, 154, 176, 186, 195, 198, 215, 217, 220, 233, 236, 240, 243, 253, 253, 256, 266, 279, 289, 301, 303, 311, 325, 337, 357, 360, 392, 400, 402, 430, 446, 466, 481, 487, 489, 495, 497, 499, 510, 516, 517, 616, 678, 692], "frequencies_at_zone_boundary_cm-1": {"q = (0, 0, 1/2)": [57, 57, 62, 62, 95, 95, 105, 105, 113, 113, 122, 122, 139, 139, 145, 145, 174, 174, 184, 184, 187, 187, 213, 213, 232, 232, 236, 236, 252, 252, 263, 263, 271, 271, 295, 295, 321, 321, 330, 330, 380, 380, 397, 397, 446, 446, 453, 453, 486, 486, 491, 491, 502, 502, 517, 517, 613, 613, 687, 687], "q = (0, 1/2, 1/2)": [62, 62, 69, 69, 83, 83, 96, 96, 104, 104, 131, 131, 154, 154, 167, 167, 171, 171, 179, 179, 192, 192, 208, 208, 228, 228, 232, 232, 247, 247, 252, 252, 295, 295, 297, 297, 321, 321, 341, 341, 362, 362, 388, 388, 430, 430, 453, 453, 473, 473, 479, 479, 528, 528, 540, 540, 622, 622, 683, 683], "q = (1/2, 1/2, 1/2)": [64, 64, 76, 76, 85, 85, 96, 96, 103, 103, 133, 133, 142, 142, 147, 147, 150, 150, 192, 192, 201, 201, 202, 202, 221, 221, 232, 232, 266, 266, 275, 275, 277, 277, 305, 305, 324, 324, 347, 347, 359, 359, 373, 373, 447, 447, 457, 457, 491, 491, 497, 497, 511, 511, 518, 518, 619, 619, 678, 678], "q = (1/2, 0, 0)": [65, 70, 72, 76, 91, 93, 96, 98, 99, 110, 110, 130, 149, 152, 157, 163, 163, 173, 173, 174, 187, 192, 206, 207, 217, 226, 230, 232, 233, 243, 247, 263, 277, 287, 296, 298, 318, 325, 339, 339, 348, 350, 384, 398, 414, 436, 448, 456, 481, 483, 494, 501, 521, 530, 537, 538, 616, 625, 686, 687], "q = (0, 1/2, 0)": [67, 67, 75, 75, 92, 92, 98, 98, 115, 115, 121, 121, 135, 135, 159, 159, 167, 167, 187, 187, 199, 199, 207, 207, 222, 222, 237, 237, 249, 249, 268, 268, 282, 282, 303, 303, 316, 316, 347, 347, 371, 371, 375, 375, 446, 446, 447, 447, 484, 484, 490, 490, 501, 501, 540, 540, 623, 623, 681, 681], "q = (1/2, 0, 1/2)": [70, 70, 70, 70, 92, 92, 98, 98, 108, 108, 129, 129, 140, 140, 156, 156, 166, 166, 172, 172, 193, 193, 208, 208, 224, 224, 234, 234, 247, 247, 252, 252, 276, 276, 301, 301, 318, 318, 350, 350, 357, 357, 378, 378, 429, 429, 464, 464, 477, 477, 505, 505, 517, 517, 530, 530, 620, 620, 685, 685], "q = (1/2, 1/2, 0)": [75, 75, 80, 80, 86, 86, 91, 91, 98, 98, 122, 122, 145, 145, 149, 149, 174, 174, 186, 186, 195, 195, 197, 197, 222, 222, 230, 230, 256, 256, 279, 279, 289, 289, 298, 298, 320, 320, 348, 348, 363, 363, 370, 370, 444, 444, 452, 452, 489, 489, 496, 496, 509, 509, 528, 528, 622, 622, 678, 678]}, "dispersion_cm-1": {"(ζ, 0, 0)": {"ζ = 0": [0, 0, 0, 76, 92, 95, 100, 106, 123, 125, 131, 133, 139, 143, 146, 153, 154, 163, 176, 186, 195, 198, 215, 217, 221, 233, 239, 240, 252, 253, 256, 266, 276, 279, 300, 301, 303, 315, 337, 357, 360, 392, 400, 402, 430, 446, 457, 466, 481, 487, 489, 495, 497, 501, 510, 516, 605, 615, 678, 692], "ζ = 1/4*": [50, 53, 76, 79, 86, 89, 95, 109, 115, 118, 120, 127, 138, 144, 148, 150, 155, 168, 178, 179, 184, 197, 215, 219, 225, 230, 236, 242, 244, 251, 256, 259, 262, 285, 287, 306, 319, 322, 338, 338, 367, 367, 388, 388, 434, 441, 460, 462, 472, 480, 492, 500, 512, 517, 520, 525, 616, 620, 681, 690], "ζ = 1/2": [65, 70, 72, 76, 91, 93, 96, 98, 99, 110, 110, 130, 149, 152, 157, 163, 163, 173, 173, 174, 187, 192, 206, 207, 217, 226, 230, 232, 233, 243, 247, 263, 277, 287, 296, 298, 318, 325, 339, 339, 348, 350, 384, 398, 414, 436, 448, 456, 481, 483, 494, 501, 521, 530, 537, 538, 616, 625, 686, 687]}, "(0, ζ, 0)": {"ζ = 0": [0, 0, 0, 77, 92, 95, 100, 106, 123, 125, 131, 136, 137, 143, 146, 146, 153, 164, 176, 192, 195, 198, 217, 217, 220, 234, 236, 241, 243, 253, 253, 264, 279, 289, 301, 303, 311, 325, 337, 340, 360, 392, 400, 402, 420, 430, 453, 466, 481, 489, 493, 497, 499, 510, 516, 517, 606, 615, 678, 692], "ζ = 1/4*": [38, 46, 66, 77, 90, 91, 100, 109, 114, 117, 124, 133, 137, 137, 154, 156, 158, 158, 187, 194, 194, 195, 210, 213, 218, 229, 236, 240, 247, 254, 256, 278, 279, 291, 299, 300, 319, 320, 326, 345, 364, 384, 384, 393, 434, 442, 450, 458, 481, 482, 491, 494, 500, 501, 530, 534, 612, 620, 678, 689], "ζ = 1/2": [67, 67, 75, 75, 92, 92, 98, 98, 115, 115, 121, 121, 135, 135, 159, 159, 167, 167, 187, 187, 199, 199, 207, 207, 222, 222, 237, 237, 249, 249, 268, 268, 282, 282, 303, 303, 316, 316, 347, 347, 371, 371, 375, 375, 446, 446, 447, 447, 484, 484, 490, 490, 501, 501, 540, 540, 623, 623, 681, 681]}, "(0, 0, ζ)": {"ζ = 0": [0, 0, 0, 76, 92, 95, 100, 106, 123, 125, 133, 133, 143, 146, 146, 153, 154, 159, 176, 186, 195, 198, 215, 217, 224, 233, 236, 240, 250, 253, 256, 266, 269, 279, 301, 301, 303, 325, 337, 357, 360, 392, 400, 402, 430, 432, 446, 466, 482, 487, 489, 495, 497, 510, 514, 516, 598, 615, 678, 692], "ζ = 1/4*": [31, 34, 55, 73, 82, 96, 103, 107, 114, 119, 132, 137, 137, 142, 144, 146, 163, 168, 178, 187, 191, 194, 209, 222, 227, 228, 235, 246, 247, 254, 259, 263, 267, 284, 287, 305, 307, 326, 332, 342, 372, 387, 399, 399, 439, 439, 447, 463, 483, 488, 489, 494, 498, 508, 515, 517, 604, 616, 681, 691], "ζ = 1/2": [57, 57, 62, 62, 95, 95, 105, 105, 113, 113, 122, 122, 139, 139, 145, 145, 174, 174, 184, 184, 187, 187, 213, 213, 232, 232, 236, 236, 252, 252, 263, 263, 271, 271, 295, 295, 321, 321, 330, 330, 380, 380, 397, 397, 446, 446, 453, 453, 486, 486, 491, 491, 502, 502, 517, 517, 613, 613, 687, 687]}}, "density_of_states": {"bin_width_cm-1": 40, "percent_of_modes": [0, 6, 11, 10, 10, 10, 8, 7, 7, 6, 2, 7, 8, 3, 0, 3, 1, 3]}, "mean_frequency_cm-1": 293, "mean_frequency_by_element_cm-1": {"La": 130, "Co": 202, "Hf": 166, "O": 383}, "debye_temperature_of_the_mean_frequency_K": 561, "widest_gap_cm-1": 58, "branch_groups": [{"branches": 44, "range_cm-1": [0, 402], "kinetic_energy_percent": {"O": 46, "La": 27, "Co": 13, "Hf": 13}}, {"branches": 12, "range_cm-1": [414, 540], "kinetic_energy_percent": {"O": 97}}, {"branches": 2, "range_cm-1": [598, 626], "kinetic_energy_percent": {"O": 95}}, {"branches": 2, "range_cm-1": [678, 692], "kinetic_energy_percent": {"O": 99}}], "zero_point_energy_meV_per_atom": 54.4, "vibrational_free_energy_meV_per_atom": {"50 K": 54, "100 K": 52, "200 K": 40, "298 K": 20, "600 K": -80, "1000 K": -270}, "vibrational_entropy_J_per_K_mol_atoms": {"50 K": 1.8, "100 K": 6.5, "200 K": 15.9, "298 K": 23.5, "600 K": 39.2, "1000 K": 51.5}, "isochoric_heat_capacity_J_per_K_mol_atoms": {"50 K": 4.0, "100 K": 9.9, "200 K": 17.3, "298 K": 20.6, "600 K": 23.7, "1000 K": 24.5}, "isochoric_specific_heat_at_298_K_J_per_g_K": 0.337, "mean_on_site_force_constant_N_per_m": {"La": 180, "Co": 156, "Hf": 394, "O": 159}, "rms_displacement_along_one_axis_at_298_K_Å": {"La": 0.075, "Co": 0.069, "Hf": 0.061, "O": 0.086}, "rms_displacement_along_one_axis_at_0_K_Å": {"La": 0.034, "Co": 0.04, "Hf": 0.028, "O": 0.058}, "rms_displacement_by_axis_at_298_K_Å": {"La": {"a": 0.075, "b": 0.075, "c": 0.075}, "Co": {"a": 0.069, "b": 0.07, "c": 0.067}, "Hf": {"a": 0.061, "b": 0.062, "c": 0.061}, "O": {"a": 0.084, "b": 0.087, "c": 0.086}}}, "structure": {"cell": {"a": 5.658, "b": 5.8, "c": 9.842, "beta": 124.79}, "sites": [["La", "4e", 0.2364, 0.0479, 0.7486], ["Co", "2a", 0, 0, 0], ["Hf", "2d", 0.5, 0, 0.5], ["O", "4e", 0.1566, 0.2007, 0.4506], ["O", "4e", 0.2464, 0.7085, 0.4456], ["O", "4e", 0.3518, 0.0332, 0.2535]], "relaxed_in": "r²SCAN+U (U = 2.3 eV on Co)", "starting_structure": "a calculated one from the Alexandria database"}, "ground_state": {"method": "r²SCAN+U", "program": "dft", "energy_above_hull_meV_per_atom": 2, "magnetic_order": "antiferromagnetic"}, "notes_on_the_results": {"notes": ["The optical frequencies at Γ are without the shift of the longitudinal modes, which takes none above the highest.", "The zone's boundary is listed only where a wave doubles the cell. The softest mode there has 50% of its kinetic energy on La, 33% on Hf and 12% on O, and moves the atoms mostly along a.", "The forces are those of its calculated antiferromagnetic order at 0 K."]}, "run_times": {"this_property": ["r²SCAN+U single point, 146 runs (spin-polarised): from 46 s (40 atoms, 32 k-points) to 5.8 min (80 atoms, 16 k-points) on 16 vCPUs, summing to 7.6 h.", "PBEsol+U single point, 2 runs (40 atoms, 16 k-points, spin-polarised): 44 to 51 s each on 4 vCPUs (AMD EPYC).", "PBEsol+U single point (40 atoms, 80 k-points, spin-polarised): 48 s on 16 vCPUs (AMD EPYC).", "PBEsol+U search for the lowest filling of the orbitals (40 atoms, 9 k-points, spin-polarised, light settings): 3.5 min on 16 vCPUs (AMD EPYC).", "PBEsol+U relaxation (40 atoms, 16 k-points, spin-polarised, 5 steps): 34 s on 16 vCPUs (AMD EPYC).", "PBEsol+U single point with band energies, 2 runs (40 atoms, 80 k-points, spin-polarised): 51 s (bands at 35 k-points) and 93 s (bands at 74 k-points) on 16 vCPUs (AMD EPYC).", "PBEsol+U DFPT permittivity and Born charges with their ground state (40 atoms, 32 k-points, further k-points of its own for the field's response, spin-polarised): 7.9 min on 16 vCPUs (AMD EPYC).", "phonopy, phonon spectrum and thermal properties from given force constants (20 atoms): 5 s on 4 vCPUs (AMD EPYC).", "phonopy, phonon density of states from given force constants (20 atoms): 3 s on 4 vCPUs (AMD EPYC).", "phonopy, phonon dispersion from given force constants (20 atoms): 2 s on 4 vCPUs (AMD EPYC).", "Together these used 126 vCPU-hours."]}}